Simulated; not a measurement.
{"formula": "Ag3TeBr2Cl6", "space_group": "C2/m", "property": "relaxed structure and formation energy", "method": {"name": "r²SCAN+rVV10", "program": "dft", "known_error": "On compounds with a large volume per atom in our tests, it missed measured formation enthalpies by 0.06 eV per atom and volumes by 1.7% on average. Its competing phases and elements may have used any of our builds. Put on one zero, their energies agreed within 0.13 meV per atom in nine of ten, but about one magnetic run in fifty ended in another state."}, "notes": ["A learned potential took the relaxation's first steps, and DFT finished it. No distortion of lower symmetry was looked for, except any that an order of spins or orbitals brings, so the crystal may be unstable against one.", "The values with spin–orbit coupling rest on a further run, with no atom moved and the spins started along c. All the others leave it out.", "The hull is built from a list of measured and predicted phases of these elements, in the same method. Most of those were relaxed by a learned potential and then loosely by DFT, which in a few left the potential's cell as it was.", "In our tests the cohesive energies of 22 transition metals missed by 0.4 eV per atom on average, and a compound carries its elements' errors in proportion.", "The states at the Fermi level are averaged over about 0.1 eV.", "A label such as Ag1 counts that element's sites, in the structure's order.", "The formation energy is relative to fcc Ag, trigonal Te, solid Br₂ and Cl₂ molecules.", "Our list of phases has no other structure of this formula, so none was compared.", "Without a U, r²SCAN+rVV10 can turn an insulating oxide or halide with moments into a metal.", "r²SCAN+rVV10 can give a metal moments that are too large, or that the real one lacks, and can choose the wrong order."], "caution": "Some of these results are doubtful; see the notes after them.", "structure": {"cell": {"a": 13.548, "b": 7.618, "c": 5.933, "beta": 93.17}, "sites": [["Ag", "2a", 0, 0, 0], ["Ag", "4f", 0.25, 0.25, 0.5], ["Te", "2d", 0, 0.5, 0.5], ["Br", "4i", 0.1727, 0, 0.2263], ["Cl", "4i", 0.3547, 0, 0.7559], ["Cl", "8j", 0.0833, 0.2563, 0.7429]], "relaxed_in": "r²SCAN+rVV10", "before_relaxation": {"source": "a calculated one from the Alexandria database", "space_group": "C2/m", "cell": {"a": 13.94, "b": 7.826, "c": 6.154, "beta": 96.01}, "sites": [["Ag", "2a", 0, 0, 0], ["Ag", "4f", 0.25, 0.25, 0.5], ["Te", "2d", 0, 0.5, 0.5], ["Br", "4i", 0.1701, 0, 0.2379], ["Cl", "4i", 0.3555, 0, 0.7321], ["Cl", "8j", 0.0827, 0.2629, 0.7433]]}}, "values": {"formation_energy_eV_per_atom": -0.602, "energy_above_hull_meV_per_atom": 42, "cohesive_energy_eV_per_atom": 2.51, "band_gap_eV": 0.0, "states_at_fermi_level_per_eV_per_atom": 0.54, "unenhanced_sommerfeld_coefficient_mJ_per_K2_per_mol_of_atoms": 1.28, "density_g_per_cm3": 4.47, "volume_Å3_per_atom": 25.48, "magnetic_order": "ferromagnetic", "kind_of_order_is_decided_in_this_method": false, "net_moment_μB_per_formula_unit": 0.44, "formation_energy_with_spin_orbit_eV_per_atom": -0.596, "band_gap_with_spin_orbit_eV": 0.0, "states_at_fermi_level_with_spin_orbit_per_eV_per_atom": 0.56, "dimensions_of_bonding": 3, "is_polar": false, "nearest_neighbours_Å": {"Te–Cl": 2.55, "Ag–Br": 2.63}, "neighbours": {"Ag1": "2 Br at 2.63 Å and 4 Cl at 2.76 Å [AgBr₂Cl₄ octahedron, angles 84 to 96°]", "Ag2": "2 Br at 2.68 Å and 4 Cl (2 at 2.75 and 2 at 2.78 Å) [AgBr₂Cl₄ octahedron, angles 82 to 98°]", "Te": "6 Cl (2 at 2.55 and 4 at 2.57 Å) [TeCl₆ octahedron]", "Br": "3 Ag (1 at 2.63 and 2 at 2.68 Å)", "Cl1": "1 Te at 2.55 Å and 2 Ag at 2.78 Å", "Cl2": "1 Te at 2.57 Å and 2 Ag at 2.75 and 2.76 Å"}, "shortest_distances_of_other_pairs_Å": {"Ag–Ag": 3.81}, "lowest_mixture_of_other_formulas": [{"formula": "Ag3Br2Cl2", "space_group": "P-1", "share_of_atoms": 0.583, "formation_energy_eV_per_atom": -0.531, "structure_is_from": "OQMD"}, {"formula": "TeCl4", "space_group": "C2/c", "share_of_atoms": 0.417, "formation_energy_eV_per_atom": -0.803, "structure_is_from": "the Materials Project"}], "energy_above_that_mixture_meV_per_atom": 42}, "notes_on_the_results": {"notes": ["Through its 2 Br and 4 Cl, Ag1 shares corners with 8 Ag (Ag–Br/Cl–Ag 128 to 131°) and 4 Te. Through its 2 Br and 4 Cl, Ag2 shares edges with 2 Ag and 2 Te, and corners with 4 Ag (Ag–Br/Cl–Ag 128 to 131°). Through its 6 Cl, Te shares edges with 4 Ag, and corners with 4 Ag.", "The magnetic order is undecided, since the lowest states are too close to rank with confidence.", "Its Fermi level lies about 0.5 eV below a gap of about 1.5 eV, with 1 hole between them for every 12 atoms."]}, "run_times": {"relaxation_and_ground_state": ["The learned potential PET-MAD, first guess at the structure, which DFT may not use (12 atoms): 12 s on 4 vCPUs (AMD EPYC).", "r²SCAN+rVV10 single point, 3 runs (12 atoms): from 18 s (90 k-points, light settings) to 27 s (30 k-points, spin-polarised) on 4 vCPUs (Intel Xeon), summing to 64 s.", "r²SCAN+rVV10 single point, 8 runs: from 13 s (12 atoms, 90 k-points, spin-polarised, light settings) to 60 s (12 atoms, 300 k-points, spin-polarised) on 16 vCPUs (Intel Xeon), summing to 3.6 min.", "r²SCAN+rVV10 relaxation (12 atoms, 147 k-points, 7 steps): 24 s on 16 vCPUs (Intel Xeon).", "r²SCAN+rVV10 single point with band energies (12 atoms, 300 k-points, bands at 229 k-points, spin-polarised): 58 s on 16 vCPUs (Intel Xeon).", "r²SCAN+rVV10 single point with density of states (12 atoms, 64 k-points, 512-point k-mesh for the density of states, spin-polarised): 34 s on 16 vCPUs (Intel Xeon).", "r²SCAN+rVV10+SOC single point with density of states (12 atoms, 64 k-points, 512-point k-mesh for the density of states): 2.0 min on 16 vCPUs (Intel Xeon).", "Together these used 2.1 vCPU-hours."]}}